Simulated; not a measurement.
{"formula": "CsPO2N2H4", "space_group": "P4_32_12", "property": "Bader charges", "method": {"name": "r²SCAN, with Bader's analysis of the density", "program": "our DFT code", "known_error": "In our tests on over 100 crystals, our DFT code's and VASP's mean charges of an element differed by 0.01 e in the median, and by about 0.3 e at most, in perchlorates, where our DFT code's match a calculation with all the electrons."}, "notes": ["A Bader charge is not an oxidation state: in a salt it's usually smaller, and in an alloy it also counts how the atoms share the space.", "Our own script averages the atoms' charges, and gives any maximum of the density on a bond between two like atoms of a non-metal or metalloid to those atoms.", "The remaining notes are on the crystal's structure and ground state.", "The gap in r²SCAN is typically 20 to 30% too narrow, by our tests."], "values": {"mean_charges_e": {"Cs": 0.9, "P": 3.74, "O": -1.58, "N": -1.6, "H": 0.43}, "mean_basin_volumes_Å3": {"Cs": 34.4, "P": 3.2, "O": 18.5, "N": 17.0, "H": 3.2}}, "structure": {"cell": {"a": 5.603, "c": 15.452}, "sites": [["Cs", "4a", 0.1421, 0.1421, 0], ["P", "4a", 0.6015, 0.6015, 0], ["O", "8b", 0.1354, 0.1458, 0.7931], ["N", "8b", 0.1344, 0.691, 0.1717], ["H", "8b", 0.0173, 0.3726, 0.441], ["H", "8b", 0.2139, 0.2177, 0.6136]], "relaxed_in": "r²SCAN", "starting_structure": "a calculated one from the Materials Project"}, "ground_state": {"method": "r²SCAN", "program": "our DFT code", "energy_above_hull_meV_per_atom": 0, "magnetic_order": "none"}, "run_times": {"this_property": ["Our DFT code, r²SCAN single point with Bader charges (40 atoms, 100 k-points): 23 s on 16 vCPUs (AMD EPYC)."]}}